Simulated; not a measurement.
{"material": "amorphous SiO₂/largely crystalline HfO₂ with an oxide layer of 50% Ba and 50% In, at 3.6×10¹⁴ cations/cm²", "family": "thinner and thicker dipole layers between amorphous silica and largely crystalline hafnia", "design": {"dopant": "Ba", "codopant": "In", "share": 50, "cations": 4}, "added_cations_1e14_per_cm2": {"Ba": 1.81, "In": 1.81}, "method": "Learned potentials made this structure. NEP89 quenched the two films, and PET-MAD relaxed them, and then, with every mass set to 25 u, melted the middle of the stack at 5000 K, held it at 3200 K for 4.5 ps, cooled it to 1400 K in 9 ps and then to 100 K, and relaxed it. r²SCAN at 500 eV (PAW, Γ point, dipole correction) then relaxed it for up to 12 steps, towards 0.12 eV/Å. Atoms tagged 0 stayed where the potentials put them, and those tagged 2 moved as one body. The undoped stacks' and crystalline oxides' values were calculated beforehand in the DFT code, with the same PAW files. A threshold shift is the vacuum step of a blank, which is the same stack with a layer of HfO₂, less this stack's. The blank's layer has as many cations as this one. What HSE06 adds to the blank is taken from a blank with eight. No cell was tested for whether bonds still join the silica to the hafnia.", "check_against_measurements": "At this dose the method failed its check. With La, Al and Y, mean shifts from the blank were 0.165 V off, where predicting no shift gives 0.166, though the three came out in the measured order. From the stack with no layer, which wasn't the check's zero, they were 0.05 V off. The measured values were interpolated or scaled from other doses, and the other elements and quantities are unchecked at this one. No measured shift was compared for Ba. No measured shift was compared for In.", "limits": "There is no silicon channel, gate metal or fixed charge, and the layer was put at the interface by hand. The potentials have no explicit long-range electrostatics. PET-MAD's energies favour large dipoles more than r²SCAN's do, so it probably exaggerates differences between layers. The slab's free faces can set its gap. The melt's height is fixed by an assumed volume for each oxide, which the added thickness mostly repeats.", "note": "This is one small glass. Its step scatters from glass to glass by 0.6 to 1.2 V, depending on the layer, so only the mean of many is a prediction. A state's shares are as the DFT code divides it among the atoms, and another division would give other shares.", "zero_of_the_shifts": "The blank only adds HfO₂ to HfO₂, which should shift nothing, yet its vacuum step lies 0.21 ± 0.05 V from that of the stack with no layer, for an unknown cause. So the zero of these shifts is unsure by about that much, and those from the blank were mostly more negative than the measured ones.", "threshold_shift_of_all_cells_V": {"mean": -0.468, "standard_error": 0.082, "cells": 128, "mean_from_the_stack_with_no_layer": -0.255}, "r2SCAN": {"vacuum_step_hafnia_less_silica_eV": -2.083, "slab_gap_eV": 3.561, "highest_filled_state_shares": {"O": 0.93, "Si": 0.04, "Hf": 0.0, "In": 0.0, "Ba": 0.03}, "lowest_empty_state_shares": {"O": 0.42, "Si": 0.0, "Hf": 0.58, "In": 0.0, "Ba": 0.0}, "threshold_shift_V": -0.288, "largest_force_left_eV_per_angstrom": 0.312, "dopants": {"Ba": {"effective_coordination_number": 3.61, "oxygen_bond_angstrom": 2.628, "share_of_its_oxygens_on_Si": 0.78, "share_of_its_oxygens_on_Hf": 0.22}, "In": {"effective_coordination_number": 4.31, "oxygen_bond_angstrom": 2.086, "share_of_its_oxygens_on_Si": 0.56, "share_of_its_oxygens_on_Hf": 0.56}}, "Si_O_Si_bridges": 41, "oxygens_on_one_Si": 14, "O_O_bonds": 0}, "structure_from_the_learned_potentials": {"cell_angstrom": [10.5, 10.5, 29.0], "elements": "O O Si O Si Si Si O O O O Si O O O O O O O Si O Si O Si O Si Si O O Si O Si O O O O O Si O O Si O Si Si O O Si O O O O Si Si O O O Si O Si O O O O O O O O Si O Si Si O O O O O Hf O O Hf Hf Hf O O Hf O O O O O Hf O O Hf Hf Hf Hf O O O O O Hf O Hf O O O Hf O O O O O O O Hf Hf Hf Hf Hf O Hf Hf O O O O O O Hf O O Hf O O O Hf O O Hf O O O O O In In Ba O O Ba O", "tags": "101011100100100101101010100100100100001110111010000001001110011101100010112121111111211222211212121111211221211222221111112121111111211112211111111111111", "positions_angstrom": [[3.305, 1.385, 10.338], [4.858, 1.587, 7.948], [5.152, 7.062, 9.779], [4.294, 5.002, 7.026], [0.235, 6.29, 14.016], [3.458, 0.053, 11.298], [5.897, 7.94, 14.001], [9.667, 4.363, 6.431], [8.791, 8.791, 8.574], [3.133, 9.143, 10.667], [9.619, 6.216, 8.094], [8.195, 3.984, 7.051], [4.838, 6.312, 11.151], [8.882, 0.385, 5.479], [7.023, 5.058, 6.695], [2.477, 6.17, 12.064], [2.601, 3.229, 6.215], [2.652, 0.445, 12.648], [8.133, 2.622, 11.071], [2.325, 1.642, 6.316], [0.476, 9.484, 11.408], [7.65, 1.052, 6.325], [5.0, 0.03, 11.71], [9.894, 7.629, 8.83], [4.584, 7.036, 13.674], [5.708, 5.776, 7.283], [1.197, 8.036, 6.555], [10.169, 5.56, 12.655], [0.794, 8.129, 8.152], [0.125, 5.529, 7.0], [5.952, 8.436, 10.094], [8.999, 10.402, 8.58], [2.305, 1.253, 7.919], [1.562, 3.18, 16.884], [0.942, 1.291, 5.573], [7.701, 0.554, 7.877], [5.988, 5.991, 8.871], [3.509, 1.893, 8.825], [8.929, 0.635, 12.768], [7.3, 10.474, 10.887], [4.037, 5.956, 12.533], [0.524, 9.231, 5.702], [6.147, 9.472, 11.323], [2.339, 0.028, 14.19], [9.6, 6.62, 15.219], [8.339, 3.732, 8.648], [8.316, 7.644, 15.33], [3.242, 3.494, 8.835], [4.696, 9.592, 7.391], [5.389, 7.23, 6.621], [7.774, 2.646, 6.272], [4.857, 0.524, 6.69], [4.173, 8.086, 7.299], [8.332, 5.304, 10.815], [3.883, 7.493, 8.793], [3.593, 0.827, 5.706], [8.873, 3.832, 10.193], [4.878, 7.415, 17.0], [9.28, 6.387, 11.538], [1.544, 5.079, 7.66], [6.196, 0.616, 5.792], [10.44, 3.742, 10.347], [4.124, 4.459, 13.056], [10.289, 7.071, 10.344], [0.556, 6.672, 5.934], [9.419, 0.637, 9.97], [1.077, 5.143, 14.774], [10.387, 0.167, 6.059], [2.803, 8.039, 6.438], [2.924, 4.26, 7.43], [8.454, 1.044, 11.224], [10.269, 0.291, 7.67], [5.004, 2.815, 20.256], [8.446, 0.917, 20.646], [6.033, 4.595, 21.697], [7.239, 9.651, 18.977], [1.758, 6.341, 22.674], [4.978, 6.385, 20.209], [0.793, 7.735, 13.574], [1.445, 6.629, 19.084], [5.223, 5.885, 18.163], [6.097, 9.304, 17.094], [9.76, 6.287, 18.172], [8.399, 8.041, 20.715], [9.444, 1.092, 22.452], [7.672, 2.746, 19.062], [2.797, 1.104, 19.08], [6.032, 1.094, 21.704], [8.23, 2.842, 22.798], [3.088, 8.093, 22.635], [6.921, 6.347, 21.079], [2.946, 9.181, 14.837], [1.786, 6.708, 17.09], [1.759, 9.838, 22.677], [3.974, 8.163, 20.797], [6.922, 2.843, 21.079], [1.712, 2.838, 18.875], [8.228, 6.336, 22.794], [7.17, 6.44, 19.024], [9.427, 1.375, 16.356], [6.887, 1.981, 14.388], [0.378, 8.199, 19.587], [9.445, 4.593, 22.439], [1.59, 9.914, 17.203], [8.112, 0.727, 14.948], [3.084, 1.09, 22.625], [0.007, 2.834, 21.735], [4.326, 9.95, 17.331], [6.922, 9.844, 21.082], [8.398, 4.675, 20.632], [2.542, 6.294, 20.824], [8.227, 9.838, 22.805], [0.006, 6.34, 21.738], [0.006, 9.838, 21.747], [6.031, 8.094, 21.706], [0.719, 4.588, 23.512], [4.049, 4.551, 20.826], [3.998, 1.088, 20.768], [9.98, 9.284, 12.999], [8.195, 4.627, 18.37], [0.507, 4.994, 16.727], [6.441, 4.613, 17.346], [9.444, 8.093, 22.447], [8.9, 8.032, 18.734], [3.086, 4.594, 22.624], [2.985, 8.079, 18.951], [2.712, 1.366, 15.05], [2.443, 9.818, 20.828], [0.687, 10.483, 14.325], [0.925, 4.662, 18.926], [3.063, 8.539, 16.745], [4.935, 9.861, 20.292], [0.718, 1.093, 23.521], [8.533, 0.953, 18.342], [8.665, 9.136, 14.742], [3.689, 4.712, 18.754], [0.212, 1.51, 18.896], [1.758, 2.839, 22.672], [0.717, 8.087, 23.519], [9.702, 9.825, 18.3], [1.165, 10.101, 19.109], [7.89, 7.95, 16.879], [5.856, 9.136, 15.101], [2.534, 2.991, 20.81], [7.072, 6.937, 14.567], [9.305, 4.056, 16.889], [1.706, 7.883, 11.334], [0.951, 1.236, 16.173], [4.852, 3.083, 15.06], [8.816, 7.714, 12.292], [7.176, 0.5, 16.799], [1.709, 3.535, 11.944], [6.412, 8.627, 12.649]]}, "structure_after_r2SCAN": {"cell_angstrom": [10.5, 10.5, 29.0], "elements": "O O Si O Si Si Si O O O O Si O O O O O O O Si O Si O Si O Si Si O O Si O Si O O O O O Si O O Si O Si Si O O Si O O O O Si Si O O O Si O Si O O O O O O O O Si O Si Si O O O O O Hf O O Hf Hf Hf O O Hf O O O O O Hf O O Hf Hf Hf Hf O O O O O Hf O Hf O O O Hf O O O O O O O Hf Hf Hf Hf Hf O Hf Hf O O O O O O Hf O O Hf O O O Hf O O Hf O O O O O In In Ba O O Ba O", "tags": "101011100100100101101010100100100100001110111010000001001110011101100010112121111111211222211212121111211221211222221111112121111111211112211111111111111", "positions_angstrom": [[3.352, 1.476, 10.362], [4.858, 1.587, 7.948], [5.12, 7.03, 9.785], [4.294, 5.002, 7.026], [-0.089, 6.347, 14.065], [3.241, 0.115, 11.268], [5.724, 8.246, 13.906], [9.667, 4.363, 6.431], [8.791, 8.791, 8.574], [2.812, 9.33, 10.45], [9.619, 6.216, 8.094], [8.195, 3.984, 7.051], [4.709, 6.262, 11.127], [8.882, 0.385, 5.479], [7.023, 5.058, 6.695], [2.332, 6.339, 12.078], [2.601, 3.229, 6.215], [2.41, 0.605, 12.577], [8.04, 2.696, 11.056], [2.325, 1.642, 6.316], [0.302, 9.547, 11.501], [7.65, 1.052, 6.325], [4.698, -0.174, 11.862], [9.894, 7.629, 8.83], [4.379, 7.492, 13.435], [5.708, 5.776, 7.283], [1.197, 8.036, 6.555], [9.99, 5.615, 12.66], [0.794, 8.129, 8.152], [0.125, 5.529, 7.0], [5.88, 8.408, 10.192], [8.999, 10.402, 8.58], [2.305, 1.253, 7.919], [0.862, 3.289, 16.785], [0.942, 1.291, 5.573], [7.701, 0.554, 7.877], [5.988, 5.991, 8.871], [3.509, 1.893, 8.825], [8.519, 0.585, 12.709], [6.888, 10.761, 10.716], [3.895, 6.175, 12.544], [0.524, 9.231, 5.702], [6.003, 9.571, 11.302], [2.015, 0.25, 14.116], [9.168, 6.571, 15.257], [8.339, 3.732, 8.648], [7.971, 7.718, 15.368], [3.242, 3.494, 8.835], [4.696, 9.592, 7.391], [5.389, 7.23, 6.621], [7.774, 2.646, 6.272], [4.857, 0.524, 6.69], [4.173, 8.086, 7.299], [8.233, 5.347, 10.745], [3.883, 7.493, 8.793], [3.593, 0.827, 5.706], [8.816, 3.876, 10.194], [4.289, 7.613, 16.874], [9.161, 6.417, 11.492], [1.544, 5.079, 7.66], [6.196, 0.616, 5.792], [10.378, 3.813, 10.404], [3.987, 4.772, 13.266], [10.24, 7.087, 10.35], [0.556, 6.672, 5.934], [9.244, 0.584, 10.027], [0.693, 5.19, 14.856], [10.387, 0.167, 6.059], [2.803, 8.039, 6.438], [2.924, 4.26, 7.43], [8.193, 1.1, 11.171], [10.269, 0.291, 7.67], [4.286, 3.004, 20.201], [7.706, 1.115, 20.595], [5.306, 4.78, 21.639], [6.465, 9.61, 18.951], [1.032, 6.527, 22.616], [4.258, 6.561, 20.15], [0.447, 7.811, 13.747], [0.771, 6.819, 19.003], [4.522, 6.088, 18.094], [5.515, 9.46, 17.116], [9.072, 6.439, 18.18], [7.692, 8.187, 20.682], [8.717, 1.278, 22.394], [6.961, 2.954, 19.017], [2.142, 1.276, 19.002], [5.305, 1.28, 21.647], [7.503, 3.028, 22.741], [2.361, 8.278, 22.578], [6.194, 6.533, 21.021], [2.585, 9.407, 14.811], [1.11, 6.907, 17.03], [1.032, 10.024, 22.62], [3.264, 8.35, 20.75], [6.195, 3.029, 21.022], [1.134, 3.029, 18.746], [7.501, 6.522, 22.736], [6.436, 6.622, 18.967], [8.823, 1.384, 16.187], [6.328, 1.935, 14.203], [-0.285, 8.408, 19.494], [8.719, 4.779, 22.381], [0.921, 10.082, 17.138], [7.367, 0.595, 14.868], [2.357, 1.276, 22.567], [-0.72, 3.02, 21.678], [3.74, 10.11, 17.265], [6.195, 10.03, 21.024], [7.678, 4.872, 20.575], [1.824, 6.478, 20.77], [7.5, 10.024, 22.747], [-0.721, 6.526, 21.68], [-0.721, 10.024, 21.689], [5.304, 8.28, 21.648], [-0.008, 4.773, 23.454], [3.326, 4.742, 20.777], [3.286, 1.281, 20.731], [9.669, 9.339, 12.997], [7.495, 4.835, 18.346], [-0.181, 5.134, 16.695], [5.737, 4.806, 17.291], [8.717, 8.278, 22.39], [8.233, 8.24, 18.728], [2.359, 4.78, 22.566], [2.359, 8.227, 18.878], [2.286, 1.601, 14.985], [1.715, 10.003, 20.763], [0.365, 10.666, 14.181], [0.3, 4.838, 18.815], [2.433, 8.729, 16.694], [4.208, 10.055, 20.261], [-0.008, 1.278, 23.463], [8.007, 1.33, 18.152], [8.483, 9.138, 14.792], [2.996, 4.875, 18.684], [-0.436, 1.771, 18.826], [1.031, 3.025, 22.614], [-0.01, 8.273, 23.461], [8.956, 10.094, 18.379], [0.465, 10.33, 19.036], [7.374, 8.086, 16.845], [5.713, 9.487, 15.01], [1.818, 3.167, 20.755], [6.709, 7.116, 14.546], [8.632, 4.111, 16.954], [1.55, 8.009, 11.311], [0.371, 1.389, 15.954], [4.538, 3.237, 15.184], [8.63, 7.737, 12.193], [6.541, 0.711, 16.82], [1.692, 3.65, 11.944], [6.518, 8.936, 12.689]]}, "run_times": ["melt and quench of 2 cells with the learned potential PET-MAD, 64 runs (153 atoms): 2,117 to 4,718 s each on 4 vCPUs (AMD EPYC, Intel Xeon).", "r²SCAN relaxation, 128 runs (153 atoms): 93 to 873 s each on 16 vCPUs (AMD EPYC, Intel Xeon).", "HSE06 single point, 4 runs (153 atoms): 339 to 853 s each on 16 vCPUs (AMD EPYC, Intel Xeon)."]}